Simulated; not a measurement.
{"formula": "LaGeBO5", "space_group": "P3_1", "property": "infrared spectrum", "method": {"name": "r²SCAN, from the harmonic vibrations at Γ and the Born charges", "program": "dft", "known_error": "In our tests of r²SCAN on 200 measured infrared and Raman lines of 41 crystals, half of the frequencies were within 1.6% and nine in ten within 7%, soft ones worst, but no intensity was compared with a measurement."}, "notes": ["By symmetry, the optical modes are 23A + 23E, seen in both Raman and infrared spectra.", "Only a few kinds of bond are examined in naming a mode's motion, so it may also stretch others.", "The lines are at their harmonic, transverse frequencies. Stability away from Γ wasn't calculated. Intensities are areas, averaged over directions and for a mole of the formula as it's written. A relative one has the largest as 100. Brackets give the direction of the field that is absorbed. Only the main shares of the kinetic energy are given.", "The remaining notes are on the crystal's structure and ground state.", "The gap in r²SCAN is typically 20 to 30% too narrow, by our tests."], "caution": "Some of these results are doubtful; see the notes after them.", "values": {"infrared_active_lines": 46, "strongest_line_cm-1": 721, "its_intensity_km_per_mol": 998, "total_intensity_km_per_mol": 6667, "highest_polar_longitudinal_frequency_cm-1": 1104, "lines": [{"frequency_cm-1": 87, "symmetry": "A (∥ c)", "relative_intensity": 0, "raman_active": true, "kinetic_energy": "La 71%, O 21%"}, {"frequency_cm-1": 90, "symmetry": "E (⊥ c)", "relative_intensity": 0, "raman_active": true, "kinetic_energy": "La 52%, O 30%, Ge 16%"}, {"frequency_cm-1": 92, "symmetry": "A (∥ c)", "relative_intensity": 0, "raman_active": true, "kinetic_energy": "Ge 52%, O 31%, La 16%"}, {"frequency_cm-1": 107, "symmetry": "E (⊥ c)", "relative_intensity": 0, "raman_active": true, "kinetic_energy": "La 61%, O 32%"}, {"frequency_cm-1": 115, "symmetry": "A (∥ c)", "relative_intensity": 1, "raman_active": true, "kinetic_energy": "O 50%, La 47%"}, {"frequency_cm-1": 121, "symmetry": "E (⊥ c)", "relative_intensity": 1, "raman_active": true, "kinetic_energy": "La 56%, O 31%"}, {"frequency_cm-1": 145, "symmetry": "A (∥ c)", "relative_intensity": 1, "raman_active": true, "kinetic_energy": "O 71%, La 19%"}, {"frequency_cm-1": 160, "symmetry": "E (⊥ c)", "relative_intensity": 33, "raman_active": true, "kinetic_energy": "O 57%, La 34%"}, {"frequency_cm-1": 169, "symmetry": "A (∥ c)", "relative_intensity": 24, "raman_active": true, "kinetic_energy": "La 48%, O 34%, Ge 17%"}, {"frequency_cm-1": 177, "symmetry": "A (∥ c)", "relative_intensity": 0, "raman_active": true, "kinetic_energy": "O 46%, La 40%"}, {"frequency_cm-1": 180, "symmetry": "E (⊥ c)", "relative_intensity": 9, "raman_active": true, "kinetic_energy": "O 51%, La 26%, Ge 21%"}, {"frequency_cm-1": 201, "symmetry": "E (⊥ c)", "relative_intensity": 0, "raman_active": true, "kinetic_energy": "O 59%, Ge 29%"}, {"frequency_cm-1": 212, "symmetry": "A (∥ c)", "relative_intensity": 0, "raman_active": true, "kinetic_energy": "O 86%"}, {"frequency_cm-1": 229, "symmetry": "E (⊥ c)", "relative_intensity": 0, "raman_active": true, "kinetic_energy": "Ge 48%, O 43%"}, {"frequency_cm-1": 253, "symmetry": "E (⊥ c)", "relative_intensity": 7, "raman_active": true, "kinetic_energy": "O 68%, Ge 25%"}, {"frequency_cm-1": 267, "symmetry": "A (∥ c)", "relative_intensity": 0, "raman_active": true, "kinetic_energy": "Ge 68%, O 31%"}, {"frequency_cm-1": 293, "symmetry": "E (⊥ c)", "relative_intensity": 34, "raman_active": true, "kinetic_energy": "O 63%, Ge 32%"}, {"frequency_cm-1": 295, "symmetry": "A (∥ c)", "relative_intensity": 0, "raman_active": true, "kinetic_energy": "O 96%"}, {"frequency_cm-1": 302, "symmetry": "A (∥ c)", "relative_intensity": 0, "raman_active": true, "kinetic_energy": "O 84%"}, {"frequency_cm-1": 318, "symmetry": "A (∥ c)", "relative_intensity": 5, "raman_active": true, "kinetic_energy": "O 86%"}, {"frequency_cm-1": 329, "symmetry": "E (⊥ c)", "relative_intensity": 14, "raman_active": true, "kinetic_energy": "O 92%"}, {"frequency_cm-1": 360, "symmetry": "A (∥ c)", "relative_intensity": 19, "raman_active": true, "kinetic_energy": "O 69%, Ge 25%"}, {"frequency_cm-1": 378, "symmetry": "E (⊥ c)", "relative_intensity": 11, "raman_active": true, "kinetic_energy": "O 89%"}, {"frequency_cm-1": 381, "symmetry": "A (∥ c)", "relative_intensity": 8, "raman_active": true, "kinetic_energy": "O 92%"}, {"frequency_cm-1": 414, "symmetry": "E (⊥ c)", "relative_intensity": 14, "raman_active": true, "kinetic_energy": "O 89%"}, {"frequency_cm-1": 449, "symmetry": "E (⊥ c)", "relative_intensity": 0, "raman_active": true, "kinetic_energy": "O 83%"}, {"frequency_cm-1": 495, "symmetry": "E (⊥ c)", "relative_intensity": 5, "raman_active": true, "kinetic_energy": "O 92%"}, {"frequency_cm-1": 502, "symmetry": "A (∥ c)", "relative_intensity": 5, "raman_active": true, "kinetic_energy": "O 89%"}, {"frequency_cm-1": 547, "symmetry": "A (∥ c)", "relative_intensity": 3, "raman_active": true, "kinetic_energy": "O 65%, B 26%"}, {"frequency_cm-1": 614, "symmetry": "E (⊥ c)", "relative_intensity": 9, "raman_active": true, "kinetic_energy": "O 91%"}, {"frequency_cm-1": 627, "symmetry": "A (∥ c)", "relative_intensity": 3, "raman_active": true, "kinetic_energy": "O 95%"}, {"frequency_cm-1": 693, "symmetry": "E (⊥ c)", "relative_intensity": 24, "raman_active": true, "kinetic_energy": "O 77%"}, {"frequency_cm-1": 721, "symmetry": "E (⊥ c)", "relative_intensity": 100, "raman_active": true, "kinetic_energy": "O 63%, B 31%"}, {"frequency_cm-1": 730, "symmetry": "A (∥ c)", "relative_intensity": 20, "raman_active": true, "kinetic_energy": "O 82%"}, {"frequency_cm-1": 772, "symmetry": "E (⊥ c)", "relative_intensity": 41, "raman_active": true, "kinetic_energy": "O 81%"}, {"frequency_cm-1": 789, "symmetry": "A (∥ c)", "relative_intensity": 22, "raman_active": true, "kinetic_energy": "O 76%"}, {"frequency_cm-1": 795, "symmetry": "A (∥ c)", "relative_intensity": 9, "raman_active": true, "kinetic_energy": "O 77%"}, {"frequency_cm-1": 814, "symmetry": "E (⊥ c)", "relative_intensity": 10, "raman_active": true, "kinetic_energy": "O 75%, Ge 15%"}, {"frequency_cm-1": 841, "symmetry": "A (∥ c)", "relative_intensity": 9, "raman_active": true, "kinetic_energy": "B 52%, O 44%", "motion": "stretches B–O"}, {"frequency_cm-1": 854, "symmetry": "E (⊥ c)", "relative_intensity": 4, "raman_active": true, "kinetic_energy": "O 77%, B 18%", "motion": "stretches B–O"}, {"frequency_cm-1": 860, "symmetry": "A (∥ c)", "relative_intensity": 2, "raman_active": true, "kinetic_energy": "O 69%, B 29%"}, {"frequency_cm-1": 914, "symmetry": "E (⊥ c)", "relative_intensity": 38, "raman_active": true, "kinetic_energy": "O 52%, B 47%", "motion": "stretches B–O"}, {"frequency_cm-1": 942, "symmetry": "A (∥ c)", "relative_intensity": 75, "raman_active": true, "kinetic_energy": "B 51%, O 49%", "motion": "stretches B–O"}, {"frequency_cm-1": 977, "symmetry": "E (⊥ c)", "relative_intensity": 91, "raman_active": true, "kinetic_energy": "B 64%, O 35%", "motion": "stretches B–O"}, {"frequency_cm-1": 999, "symmetry": "A (∥ c)", "relative_intensity": 9, "raman_active": true, "kinetic_energy": "B 68%, O 32%", "motion": "stretches B–O"}, {"frequency_cm-1": 1101, "symmetry": "E (⊥ c)", "relative_intensity": 4, "raman_active": true, "kinetic_energy": "B 55%, O 44%", "motion": "stretches B–O"}]}, "structure": {"cell": {"a": 7.016, "c": 6.866}, "sites": [["La", "3a", 0.0017, 0.412, 0], ["Ge", "3a", 0.4207, 0.006, 0.167], ["B", "3a", 0.0144, 0.8992, 0.9736], ["O", "3a", 0.0137, 0.0571, 0.11], ["O", "3a", 0.1394, 0.6126, 0.6728], ["O", "3a", 0.1549, 0.3479, 0.3452], ["O", "3a", 0.3266, 0.1419, 0.3257], ["O", "3a", 0.5478, 0.3897, 0.6564]], "relaxed_in": "r²SCAN", "starting_structure": "a measured one from the Crystallography Open Database"}, "ground_state": {"method": "r²SCAN", "program": "dft", "energy_above_hull_meV_per_atom": 0, "magnetic_order": "none"}, "notes_on_the_results": {"notes": ["The second strongest line, at 977 cm⁻¹, is 91% as strong as the strongest, so a small error could make them change places.", "The Born charges, as means over directions and each element's atoms, are 4.20 for La, 3.29 for Ge, 2.58 for B and −2.01 for O. A line's dipole needn't follow from the mean Born charges, since their principal values run from −2.87 to −1.18 for O."]}, "run_times": {"this_property": ["r²SCAN DFPT Γ-point phonons, permittivity and Born charges with their ground state (24 atoms, 4×4×4 k-mesh, further k-points of its own for the field's response): 65 s on 16 vCPUs (AMD EPYC)."]}}